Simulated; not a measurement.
{"formula": "(NH4)2NaVF6", "space_group": "C2/m", "property": "phonon spectrum", "method": {"name": "harmonic phonons by finite displacements in r²SCAN+U", "program": "Our DFT code for the forces and phonopy 4.13 for the interpolation, with our own scripts for the force constants and sums", "known_error": "In our tests of r²SCAN, 11 of 136 crystals with a measured structure had an imaginary mode, and in 7 crystals whose lowest mode was at 20i to 73i cm⁻¹, VASP's lay within 9 cm⁻¹ of it."}, "notes": ["The force constants are from frozen waves at 6 distinct wavevectors, on a superlattice that is at least 11 Å across.", "The LO–TO splitting is from Born charges and ε∞ found by perturbation theory in our DFT code with PBEsol+U, on the crystal as relaxed in PBEsol+U, with a U of 2.4 eV on V, so the longitudinal modes and the highest frequency are less sure than the rest.", "The optical frequencies at Γ are without the shift of the longitudinal modes.", "The zone's boundary is listed only where a wave doubles the cell.", "The dispersion's lines are in the reciprocal axes of the conventional cell, and run from Γ up to the wave that doubles the primitive cell. A point with * is interpolated, which is least sure for the lowest branches, and can make a real mode imaginary. At ζ = 0 the longitudinal modes have their shift for that direction.", "A negative frequency is an imaginary one.", "Wavevectors q are in the reciprocal axes of the conventional cell.", "The remaining notes are on the crystal's structure and ground state.", "In our tests on five chlorides and bromides, the gap in r²SCAN with a U was up to 1.5 eV too narrow. We have tested no fluoride, whose gap may be several eV too narrow.", "r²SCAN+U can choose the wrong magnetic order, or give one to a crystal that really has none.", "With a U, an order of the d orbitals can distort a crystal far more than it really does."], "caution": "Some of these results are doubtful; see the notes after them.", "structure": {"cell": {"a": 10.237, "b": 5.921, "c": 5.857, "beta": 123.2}, "sites": [["Na", "2a", 0, 0, 0], ["V", "2d", 0, 0.5, 0.5], ["N", "4i", 0.2529, 0, 0.7578], ["H", "4i", 0.1414, 0, 0.5912], ["H", "4i", 0.2541, 0, 0.9358], ["H", "8j", 0.191, 0.3604, 0.2495], ["F", "4i", 0.2665, 0, 0.2396], ["F", "8j", 0.0162, 0.268, 0.2862]], "relaxed_in": "r²SCAN+U (U = 1 eV on V)", "starting_structure": "a calculated one from the Materials Project"}, "values": {"has_imaginary_modes": true, "most_imaginary_frequency_cm-1": -320, "most_imaginary_at": "q = (1, 0, 0)", "highest_frequency_cm-1": 3527, "optical_frequencies_at_gamma_cm-1": [-309, -305, 74, 108, 122, 166, 182, 187, 187, 192, 200, 203, 206, 210, 212, 218, 233, 239, 256, 269, 272, 284, 290, 315, 348, 372, 385, 411, 422, 447, 502, 505, 541, 1421, 1429, 1434, 1448, 1478, 1509, 1700, 1711, 1722, 1742, 3140, 3154, 3410, 3416, 3456, 3458, 3509, 3516], "highest_longitudinal_frequency_at_gamma_cm-1": 3525, "frequencies_at_zone_boundary_cm-1": {"q = (1, 0, 0)": [-320, -285, 84, 92, 94, 119, 121, 127, 141, 162, 170, 179, 186, 191, 192, 192, 211, 216, 221, 240, 251, 251, 288, 294, 305, 309, 322, 325, 378, 393, 423, 440, 475, 512, 520, 534, 1411, 1431, 1442, 1467, 1504, 1507, 1698, 1699, 1702, 1737, 3137, 3159, 3415, 3419, 3456, 3458, 3507, 3527], "q = (1, 0, 1/2)": [-315, -292, 88, 100, 107, 111, 117, 147, 149, 160, 169, 185, 186, 196, 199, 221, 225, 230, 230, 239, 239, 257, 263, 271, 307, 314, 315, 335, 385, 387, 413, 435, 449, 500, 538, 569, 1410, 1425, 1447, 1465, 1481, 1511, 1702, 1715, 1725, 1727, 3147, 3176, 3415, 3422, 3456, 3457, 3505, 3524], "q = (0, 0, 1/2)": [-314, -298, 80, 90, 92, 93, 112, 139, 157, 165, 175, 180, 188, 194, 206, 210, 212, 221, 225, 236, 240, 262, 265, 286, 297, 317, 329, 329, 386, 386, 414, 439, 457, 495, 536, 563, 1405, 1433, 1446, 1450, 1492, 1511, 1708, 1713, 1716, 1718, 3145, 3194, 3413, 3417, 3457, 3458, 3513, 3516], "q = (1/2, 1/2, 1/2)": [-301, -283, 87, 91, 95, 112, 126, 127, 139, 156, 173, 182, 186, 190, 200, 202, 210, 218, 233, 240, 253, 263, 287, 298, 300, 317, 325, 327, 368, 401, 408, 461, 468, 511, 530, 530, 1419, 1424, 1439, 1451, 1490, 1503, 1698, 1707, 1724, 1729, 3157, 3162, 3412, 3417, 3460, 3463, 3507, 3518], "q = (1/2, 1/2, 0)": [-295, -290, 89, 95, 100, 106, 122, 137, 160, 168, 170, 174, 187, 197, 211, 213, 214, 229, 233, 236, 248, 257, 264, 271, 283, 291, 332, 332, 374, 401, 413, 441, 457, 491, 537, 569, 1421, 1432, 1434, 1464, 1493, 1504, 1699, 1702, 1723, 1726, 3145, 3147, 3413, 3415, 3459, 3465, 3509, 3518]}, "dispersion_cm-1": {"(ζ, 0, 0)": {"ζ = 0": [-309, -305, 0, 0, 0, 74, 108, 122, 166, 182, 187, 187, 200, 200, 203, 207, 212, 218, 231, 233, 256, 265, 269, 272, 286, 300, 315, 348, 372, 385, 411, 422, 500, 505, 525, 541, 1421, 1429, 1434, 1463, 1497, 1509, 1700, 1711, 1723, 1742, 3140, 3156, 3410, 3420, 3456, 3458, 3516, 3525], "ζ = 1/2*": [-317, -295, 46, 55, 87, 100, 119, 127, 153, 171, 179, 184, 189, 199, 201, 206, 211, 220, 226, 237, 247, 253, 277, 289, 289, 299, 319, 337, 372, 401, 418, 422, 497, 511, 513, 539, 1413, 1433, 1437, 1465, 1501, 1508, 1699, 1705, 1713, 1739, 3138, 3158, 3412, 3419, 3456, 3458, 3511, 3527], "ζ = 1": [-320, -285, 84, 92, 94, 119, 121, 127, 141, 162, 170, 179, 186, 191, 192, 192, 211, 216, 221, 240, 251, 251, 288, 294, 305, 309, 322, 325, 378, 393, 423, 440, 475, 512, 520, 534, 1411, 1431, 1442, 1467, 1504, 1507, 1698, 1699, 1702, 1737, 3137, 3159, 3415, 3419, 3456, 3458, 3507, 3527]}, "(0, ζ, 0)": {"ζ = 0": [-308, -305, 0, 0, 0, 74, 108, 122, 182, 182, 187, 192, 193, 200, 206, 208, 210, 212, 233, 239, 256, 269, 272, 284, 288, 290, 315, 348, 372, 385, 411, 422, 447, 502, 541, 580, 1421, 1434, 1448, 1462, 1478, 1509, 1700, 1714, 1722, 1742, 3140, 3154, 3410, 3416, 3456, 3472, 3509, 3516], "ζ = 1/2*": [-298, -287, 72, 85, 101, 110, 116, 134, 167, 168, 177, 185, 187, 191, 206, 214, 215, 220, 229, 242, 247, 255, 266, 267, 295, 299, 324, 340, 377, 388, 418, 440, 462, 491, 536, 569, 1423, 1432, 1433, 1465, 1488, 1507, 1698, 1704, 1722, 1727, 3144, 3147, 3413, 3414, 3458, 3467, 3507, 3519], "ζ = 1": [-320, -285, 84, 92, 94, 119, 121, 127, 141, 162, 170, 179, 186, 191, 192, 192, 211, 216, 221, 240, 251, 251, 288, 294, 305, 309, 322, 325, 378, 393, 423, 440, 475, 512, 520, 534, 1411, 1431, 1442, 1467, 1504, 1507, 1698, 1699, 1702, 1737, 3137, 3159, 3415, 3419, 3456, 3458, 3507, 3527]}, "(0, 0, ζ)": {"ζ = 0": [-309, -305, 0, 0, 0, 74, 108, 122, 166, 187, 187, 190, 192, 200, 203, 206, 210, 212, 218, 233, 256, 269, 272, 277, 288, 315, 325, 348, 372, 387, 411, 422, 460, 505, 541, 567, 1421, 1429, 1434, 1449, 1493, 1509, 1700, 1711, 1724, 1742, 3140, 3207, 3410, 3425, 3456, 3458, 3514, 3516], "ζ = 1/4*": [-313, -299, 51, 53, 81, 86, 107, 122, 165, 169, 181, 190, 193, 194, 205, 209, 215, 217, 220, 234, 249, 266, 271, 284, 289, 314, 324, 340, 370, 400, 408, 431, 459, 500, 538, 565, 1409, 1433, 1443, 1447, 1493, 1510, 1703, 1710, 1720, 1734, 3142, 3201, 3411, 3422, 3456, 3458, 3514, 3516], "ζ = 3/8*": [-314, -298, 71, 76, 92, 94, 110, 132, 158, 167, 177, 185, 189, 194, 208, 208, 214, 220, 223, 237, 240, 263, 268, 286, 294, 315, 327, 333, 376, 397, 411, 436, 458, 496, 536, 564, 1406, 1433, 1446, 1448, 1492, 1510, 1706, 1712, 1716, 1725, 3144, 3196, 3412, 3419, 3456, 3458, 3513, 3516], "ζ = 1/2": [-314, -298, 80, 90, 92, 93, 112, 139, 157, 165, 175, 180, 188, 194, 206, 210, 212, 221, 225, 236, 240, 262, 265, 286, 297, 317, 329, 329, 386, 386, 414, 439, 457, 495, 536, 563, 1405, 1433, 1446, 1450, 1492, 1511, 1708, 1713, 1716, 1718, 3145, 3194, 3413, 3417, 3457, 3458, 3513, 3516]}}, "density_of_states": {"bin_width_cm-1": 200, "percent_of_modes": [23, 29, 11, 0, 0, 0, 0, 11, 7, 0, 0, 0, 0, 0, 0, 4, 0, 11], "percent_imaginary": 3.7}, "mean_frequency_cm-1": null, "zero_point_energy_meV_per_atom": null, "vibrational_entropy_J_per_K_mol_atoms": null, "isochoric_heat_capacity_J_per_K_mol_atoms": null}, "ground_state": {"method": "r²SCAN+U", "program": "our DFT code", "energy_above_hull_meV_per_atom": 0, "magnetic_order": "ferromagnetic", "kind_of_order_is_decided_in_this_method": false}, "notes_on_the_results": {"notes": ["There are imaginary modes at 6 of the 6 wavevectors that were calculated. The lowest calculated mode is 320i cm⁻¹ at the zone-boundary point q = (1, 0, 0). It has 96% of its kinetic energy on H. H moves furthest. So the crystal would distort at 0 K, unless zero-point motion prevents it. Heat can make such a structure stable, which harmonic phonons can't show.", "The sums over the modes don't count as values, since they need every mode to be real. With every imaginary mode, which is 3.7% of all, taken as a real one of the same size, the sums over the zone give a mean frequency of 968 cm⁻¹, a zero-point energy of 180.0 meV per atom, and at 298 K an entropy of 15.8 and a heat capacity of 14.4 J/(K·mol of atoms). The lowest gap in the spectrum runs from 348 to 368 cm⁻¹.", "The forces are those of its calculated ferromagnetic order at 0 K.", "Its d or f orbitals are ordered, and how its modes split depends on which of their states the search found.", "The remaining notes are on the crystal's structure and ground state.", "The crystal's relaxation moved far from the starting structure.", "The crystal's relaxation began in space group Fm-3m with 18 atoms in the primitive cell, and didn't keep that symmetry.", "The magnetic order is undecided, since the lowest states are too close to rank with confidence.", "The gap depends on the order: in r²SCAN+U and on the same k-points, another state, with opposed spins and no net moment, has a gap that is 0.06 eV wider."]}, "run_times": {"this_property": ["Our DFT code, r²SCAN+U single point, 144 runs (spin-polarised): from 19 s (18 atoms, 192 k-points) to 2.4 min (36 atoms, 96 k-points) on 16 vCPUs, summing to 2.9 h.", "Our DFT code, PBEsol+U single point, 4 runs (18 atoms, spin-polarised): from 11 s (48 k-points, light settings) to 18 s (4×4×4 k-mesh) on 4 vCPUs (Intel Xeon), summing to 56 s.", "Our DFT code, PBEsol+U search for the lowest filling of the orbitals, 2 runs (18 atoms, 16 k-points, spin-polarised, light settings): 13 to 30 s each on 4 vCPUs (Intel Xeon).", "Our DFT code, PBEsol+U relaxation, 2 runs (18 atoms, spin-polarised): 10 s (294 k-points, 2 steps) and 21 s (4×4×4 k-mesh, 11 steps) on 16 vCPUs (Intel Xeon).", "Our DFT code, PBEsol+U single point with band energies, 2 runs (18 atoms, 294 k-points, spin-polarised): 8 s (bands at 18 k-points) and 12 s (bands at 136 k-points) on 16 vCPUs (Intel Xeon).", "Our DFT code, PBEsol+U DFPT permittivity and Born charges with their ground state (18 atoms, 105 k-points, further k-points of its own for the field's response, spin-polarised): 86 s on 16 vCPUs (Intel Xeon).", "phonopy, phonon spectrum and thermal properties from given force constants (18 atoms): 31 s on 4 vCPUs (Intel Xeon).", "phonopy, phonon density of states from given force constants (18 atoms): 14 s on 4 vCPUs (Intel Xeon).", "phonopy, phonon dispersion from given force constants (18 atoms): 2 s on 4 vCPUs (Intel Xeon).", "Together these used 48 vCPU-hours."]}}